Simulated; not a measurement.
{"formula": "BaZr(BO3)2", "space_group": "R-3", "property": "spin–orbit splittings at the band edges", "method": {"name": "r²SCAN with spin–orbit coupling", "program": "dft", "known_error": "In our tests on 11 semiconductors with no atom heavier than tellurium, r²SCAN's split-off energies were typically 5% under the measured ones (in Carrier and Wei, arXiv:cond-mat/0403409), while its gaps are usually too narrow, and its spin splittings have had only one test against measurement (Sakano et al., arXiv:1205.3005)."}, "notes": ["The bands, and so the gap, were made self-consistent with spin–orbit coupling, with no atom moved.", "The crystal has an inversion, which with time reversal keeps every level twofold, so no band's spins are split.", "Coordinates of k are in the reciprocal axes of the conventional cell.", "The remaining notes are on the crystal's structure and ground state.", "The gap in r²SCAN is typically 20 to 30% too narrow, by our tests."], "values": {"r²SCAN_gap_without_the_coupling_eV": 4.88, "r²SCAN_gap_with_the_coupling_eV": 4.87, "valence_top_at": "zone-boundary point k = (0, 0, 1.5)", "conduction_bottom_at": "zone-boundary point k = (0, 0, 1.5)", "valence_spin_splitting_meV": 0, "valence_spin_splitting_coefficient_α_eV_Å": 0, "conduction_spin_splitting_meV": 0, "conduction_spin_splitting_coefficient_α_eV_Å": 0}, "structure": {"cell": {"a": 5.182, "c": 16.957}, "sites": [["Ba", "3a", 0, 0, 0], ["Zr", "3b", 0, 0, 0.5], ["B", "6c", 0, 0, 0.2384], ["O", "18f", 0.0345, 0.4619, 0.9066]], "relaxed_in": "r²SCAN", "starting_structure": "a calculated one from the Alexandria database"}, "ground_state": {"method": "r²SCAN", "program": "dft", "energy_above_hull_meV_per_atom": 0, "magnetic_order": "none"}, "notes_on_the_results": {"notes": ["Without the coupling, neither edge is a threefold level that lies clear of the other bands, so no split-off energy is given."]}, "run_times": {"this_property": ["r²SCAN+SOC single point with band energies (10 atoms, 81 k-points, with a search for the band edges over many further k-points): 10 s on 16 vCPUs (AMD EPYC)."]}}